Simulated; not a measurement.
{"material": "amorphous SiO₂/largely crystalline HfO₂ with an oxide layer of 75% Sr and 25% B", "family": "dipole layers between amorphous silica and largely crystalline hafnia", "design": {"dopant": "B", "codopant": "Sr", "share": 75}, "added_cations_1e14_per_cm2": {"B": 1.81, "Sr": 5.44}, "method": "Learned potentials made this structure. NEP89 quenched the two films, and PET-MAD relaxed them, and then, with every mass set to 25 u, melted the middle of the stack at 5000 K, held it at 3200 K for 4.5 ps, cooled it to 1400 K in 9 ps and then to 100 K, and relaxed it. r²SCAN at 500 eV (PAW, Γ point, dipole correction) then relaxed it for up to 12 steps, towards 0.12 eV/Å. Atoms tagged 0 stayed where the potentials put them, and those tagged 2 moved as one body. The undoped stacks' and crystalline oxides' values were calculated beforehand in the DFT code, with the same PAW files. A threshold shift is the vacuum step of a blank, which is the same stack with a layer of HfO₂, less this stack's.", "check_against_measurements": "This method missed its check: for six elements, differences between mean shifts were 0.32 V off, where 0.25 was allowed and predicting no change gives 0.44. That supports a large change's direction, and not its size. The other quantities are unchecked. No measured shift was compared for B. Measured with Sr alone, in other stacks: the most negative of five caps of unknown dose (Kirsch et al., Applied Physics Letters, 2008), whose shifts were 0.25 to 0.6 V in size (Sivasubramani et al., VLSI Symposium 2007).", "limits": "There is no silicon channel, gate metal or fixed charge, and the layer was put at the interface by hand. The potentials have no explicit long-range electrostatics. PET-MAD's energies favour large dipoles more than r²SCAN's do, so it probably exaggerates differences between layers. The slab's free faces can set its gap. The melt's height is fixed by an assumed volume for each oxide, which the added thickness mostly repeats.", "note": "This is one small glass. Its step scatters from glass to glass by 0.6 to 1.2 V, depending on the layer, so only the mean of many is a prediction. A state's shares are as the DFT code divides it among the atoms, and another division would give other shares.", "zero_of_the_shifts": "The blank only adds HfO₂ to HfO₂, which should shift nothing, yet its vacuum step lies 0.26 ± 0.05 V from that of the stack with no layer, for an unknown cause. So the zero of these shifts is unsure by about that much, and those from the blank were mostly more negative than the measured ones.", "threshold_shift_of_all_cells_V": {"mean": -0.932, "standard_error": 0.089, "cells": 127, "mean_from_the_stack_with_no_layer": -0.661}, "r2SCAN": {"vacuum_step_hafnia_less_silica_eV": -0.03, "slab_gap_eV": 3.335, "highest_filled_state_shares": {"Si": 0.0, "O": 0.94, "Hf": 0.05, "Sr": 0.01, "B": 0.0}, "lowest_empty_state_shares": {"Si": 0.16, "O": 0.69, "Hf": 0.02, "Sr": 0.13, "B": 0.01}, "threshold_shift_V": -1.664, "largest_force_left_eV_per_angstrom": 0.12, "dopants": {"B": {"effective_coordination_number": 2.97, "oxygen_bond_angstrom": 1.367, "share_of_its_oxygens_on_Si": 0.2, "share_of_its_oxygens_on_Hf": 0.6}, "Sr": {"effective_coordination_number": 4.7, "oxygen_bond_angstrom": 2.523, "share_of_its_oxygens_on_Si": 0.59, "share_of_its_oxygens_on_Hf": 0.44}}, "Si_O_Si_bridges": 42, "oxygens_on_one_Si": 12, "O_O_bonds": 0}, "structure_from_the_learned_potentials": {"cell_angstrom": [10.5, 10.5, 29.0], "elements": "Si O O O O O Si O O O O O Si Si O Si O O O Si O O O Si O Si Si Si O O Si Si O Si Si Si O O O Si Si O Si O O Si O O O O O Si O Si O O O O Si O Si O Si O O O O O O O O O O O O O O O Hf Hf O O O O O Hf Hf Hf Hf O O O O O O O Hf O Hf Hf O Hf O Hf Hf O O O O O Hf O O O O O O Hf O O O Hf O O Hf Hf O Hf O O Hf O Hf Hf O Hf O O O O O O Hf Hf O Sr O O Sr B O Sr Sr O O B Sr Sr O O O", "tags": "11011111001111111000010010000111011000100000100000101010101000101110011111122212122121211121221121222221222111211212211212111112221221221112221111111111111111111", "positions_angstrom": [[10.185, 1.143, 11.688], [9.252, 5.717, 15.262], [5.498, 1.942, 7.801], [6.176, 8.328, 12.124], [8.908, 4.05, 10.79], [3.802, 8.822, 10.979], [1.884, 6.064, 9.284], [3.3, 1.526, 14.83], [8.62, 5.064, 6.701], [3.021, 6.167, 8.007], [4.367, 1.805, 12.377], [7.374, 3.909, 12.886], [5.343, 9.019, 10.815], [7.87, 3.086, 11.569], [5.021, 6.08, 13.013], [7.008, 3.478, 14.386], [7.244, 7.11, 14.058], [2.45, 4.68, 5.798], [6.457, 4.384, 8.03], [3.416, 8.642, 6.262], [3.221, 0.674, 7.441], [8.424, 5.94, 9.128], [1.993, 8.897, 7.058], [6.089, 3.212, 6.979], [1.255, 6.679, 16.517], [8.752, 9.887, 7.323], [2.376, 6.126, 6.492], [6.188, 8.374, 7.813], [5.011, 3.895, 5.975], [3.977, 1.805, 9.948], [3.79, 5.471, 13.898], [5.239, 1.577, 11.034], [9.232, 0.253, 6.024], [9.572, 5.445, 10.175], [7.753, 6.173, 15.34], [0.744, 7.982, 7.585], [3.233, 3.182, 7.794], [9.786, 8.64, 7.496], [1.114, 7.54, 9.128], [7.53, 5.58, 7.817], [8.826, 3.444, 6.602], [0.48, 1.343, 7.641], [0.002, 1.269, 6.082], [3.533, 9.895, 5.232], [2.556, 6.52, 13.877], [3.462, 3.5, 6.194], [7.404, 2.807, 6.131], [4.726, 8.61, 7.195], [8.807, 0.345, 8.642], [3.287, 2.171, 5.288], [4.812, 8.252, 14.574], [3.953, 1.818, 8.343], [0.748, 1.954, 12.569], [2.821, 0.724, 5.835], [8.628, 1.691, 11.921], [9.991, 2.781, 5.675], [6.447, 2.649, 10.843], [9.069, 2.975, 8.144], [5.713, 7.487, 13.484], [6.768, 6.92, 7.395], [9.789, 1.638, 8.702], [0.836, 6.633, 6.654], [4.121, 2.454, 13.858], [7.237, 9.408, 7.149], [5.823, 0.098, 10.911], [0.015, 1.719, 10.141], [9.891, 6.544, 11.29], [3.229, 7.18, 5.581], [1.272, 0.677, 5.321], [0.53, 5.021, 9.383], [10.286, 10.057, 11.928], [6.092, 8.493, 9.444], [1.321, 4.313, 18.056], [9.1, 5.489, 20.132], [6.149, 1.862, 19.51], [10.079, 5.489, 23.719], [2.022, 5.495, 23.758], [7.59, 3.746, 21.95], [4.872, 3.582, 19.636], [0.874, 0.239, 23.339], [0.875, 8.892, 19.151], [10.116, 3.738, 21.762], [2.023, 8.988, 23.758], [7.091, 6.766, 16.671], [4.823, 5.501, 23.7], [10.42, 0.34, 19.55], [3.454, 8.993, 22.224], [0.154, 3.981, 19.642], [2.981, 7.316, 15.849], [1.159, 5.666, 20.108], [4.825, 2.0, 23.702], [6.784, 4.777, 15.334], [10.116, 7.24, 21.762], [4.865, 7.245, 21.742], [8.375, 0.277, 15.093], [4.218, 3.964, 17.775], [8.707, 5.496, 22.246], [4.021, 5.478, 20.1], [8.706, 1.996, 22.246], [0.874, 7.241, 23.341], [7.592, 7.248, 21.951], [6.115, 0.249, 23.334], [4.824, 8.998, 23.698], [4.8, 0.25, 19.547], [0.875, 3.74, 23.341], [2.336, 0.241, 21.94], [4.864, 3.744, 21.745], [10.386, 0.158, 17.528], [4.22, 5.522, 15.47], [0.834, 3.23, 15.621], [6.116, 3.747, 23.333], [9.548, 7.352, 17.935], [6.298, 6.597, 18.972], [7.264, 5.498, 23.763], [3.654, 2.039, 20.086], [2.338, 3.744, 21.943], [10.079, 8.997, 23.718], [0.456, 8.697, 17.11], [9.346, 3.79, 17.91], [2.026, 1.99, 23.758], [8.231, 2.567, 14.907], [6.116, 7.248, 23.33], [6.582, 4.184, 18.49], [8.892, 1.799, 19.963], [4.585, 7.382, 19.605], [0.152, 4.738, 16.537], [3.611, 9.07, 20.137], [3.455, 1.993, 22.226], [7.266, 2.0, 23.768], [7.588, 0.25, 21.952], [7.763, 2.607, 18.491], [7.264, 9.0, 23.764], [3.454, 5.496, 22.226], [7.61, 8.058, 18.46], [2.335, 7.243, 21.939], [8.706, 8.999, 22.244], [8.791, 8.848, 20.017], [7.312, 1.542, 16.838], [9.644, 8.886, 15.499], [4.863, 0.246, 21.745], [10.084, 1.99, 23.714], [10.114, 0.237, 21.759], [10.419, 7.107, 19.793], [5.47, 5.45, 17.233], [0.947, 1.98, 19.544], [2.448, 2.295, 17.493], [4.071, 0.477, 17.792], [2.592, 5.801, 10.673], [8.74, 8.302, 12.401], [8.553, 9.602, 15.88], [5.631, 2.619, 14.492], [1.837, 7.892, 11.762], [2.009, 3.414, 11.165], [3.482, 3.931, 13.423], [5.992, 9.126, 19.117], [7.974, 1.455, 15.672], [5.153, 10.384, 15.907], [0.748, 1.028, 14.789], [7.639, 9.332, 16.828], [4.122, 7.054, 17.562], [2.165, 9.124, 16.032]]}, "structure_after_r2SCAN": {"cell_angstrom": [10.5, 10.5, 29.0], "elements": "Si O O O O O Si O O O O O Si Si O Si O O O Si O O O Si O Si Si Si O O Si Si O Si Si Si O O O Si Si O Si O O Si O O O O O Si O Si O O O O Si O Si O Si O O O O O O O O O O O O O O O Hf Hf O O O O O Hf Hf Hf Hf O O O O O O O Hf O Hf Hf O Hf O Hf Hf O O O O O Hf O O O O O O Hf O O O Hf O O Hf Hf O Hf O O Hf O Hf Hf O Hf O O O O O O Hf Hf O Sr O O Sr B O Sr Sr O O B Sr Sr O O O", "tags": "11011111001111111000010010000111011000100000100000101010101000101110011111122212122121211121221121222221222111211212211212111112221221221112221111111111111111111", "positions_angstrom": [[10.184, 1.182, 11.678], [9.3, 5.957, 15.121], [5.498, 1.942, 7.801], [6.219, 8.481, 12.066], [8.979, 4.066, 10.74], [3.828, 8.942, 10.919], [1.892, 6.089, 9.285], [3.389, 1.702, 14.805], [8.62, 5.064, 6.701], [3.021, 6.167, 8.007], [4.446, 1.937, 12.358], [7.413, 4.051, 12.792], [5.371, 9.126, 10.772], [7.905, 3.154, 11.526], [5.055, 6.261, 12.932], [7.082, 3.691, 14.32], [7.25, 7.305, 13.999], [2.45, 4.68, 5.798], [6.457, 4.384, 8.03], [3.416, 8.642, 6.262], [3.221, 0.674, 7.441], [8.436, 5.954, 9.112], [1.993, 8.897, 7.058], [6.089, 3.212, 6.979], [1.286, 6.9, 16.409], [8.752, 9.887, 7.323], [2.376, 6.126, 6.492], [6.188, 8.374, 7.813], [5.011, 3.895, 5.975], [3.986, 1.858, 9.945], [3.844, 5.646, 13.84], [5.278, 1.676, 11.0], [9.232, 0.253, 6.024], [9.609, 5.465, 10.138], [7.8, 6.388, 15.269], [0.744, 7.982, 7.585], [3.233, 3.182, 7.794], [9.786, 8.64, 7.496], [1.129, 7.565, 9.12], [7.53, 5.58, 7.817], [8.826, 3.444, 6.602], [0.48, 1.343, 7.641], [0.002, 1.269, 6.082], [3.533, 9.895, 5.232], [2.584, 6.662, 13.791], [3.462, 3.5, 6.194], [7.404, 2.807, 6.131], [4.726, 8.61, 7.195], [8.807, 0.345, 8.642], [3.287, 2.171, 5.288], [4.823, 8.46, 14.477], [3.953, 1.818, 8.343], [0.755, 1.98, 12.558], [2.821, 0.724, 5.835], [8.636, 1.757, 11.914], [9.991, 2.781, 5.675], [6.49, 2.734, 10.779], [9.069, 2.975, 8.144], [5.732, 7.667, 13.42], [6.768, 6.92, 7.395], [9.789, 1.638, 8.702], [0.836, 6.633, 6.654], [4.226, 2.613, 13.838], [7.237, 9.408, 7.149], [5.857, 0.202, 10.83], [0.013, 1.742, 10.129], [9.94, 6.564, 11.244], [3.229, 7.18, 5.581], [1.272, 0.677, 5.321], [0.553, 5.049, 9.331], [10.282, 10.094, 11.86], [6.109, 8.535, 9.425], [1.338, 4.568, 17.944], [9.124, 5.778, 19.983], [6.177, 2.141, 19.394], [10.106, 5.794, 23.596], [2.049, 5.8, 23.636], [7.617, 4.052, 21.828], [4.913, 3.868, 19.538], [0.901, 0.545, 23.216], [0.904, 9.153, 19.021], [10.144, 4.044, 21.639], [2.05, 9.294, 23.636], [7.147, 6.998, 16.59], [4.851, 5.806, 23.577], [10.424, 0.592, 19.418], [3.482, 9.299, 22.101], [0.159, 4.237, 19.519], [3.004, 7.546, 15.742], [1.184, 5.916, 19.99], [4.852, 2.306, 23.579], [6.832, 5.002, 15.239], [10.143, 7.546, 21.64], [4.892, 7.551, 21.619], [8.528, 0.571, 15.002], [4.267, 4.244, 17.669], [8.734, 5.802, 22.124], [4.058, 5.784, 19.959], [8.734, 2.302, 22.123], [0.902, 7.547, 23.218], [7.619, 7.554, 21.828], [6.142, 0.554, 23.211], [4.851, 9.303, 23.575], [4.816, 0.541, 19.432], [0.903, 4.046, 23.218], [2.363, 0.546, 21.818], [4.891, 4.049, 21.623], [10.392, 0.384, 17.376], [4.284, 5.759, 15.396], [0.91, 3.46, 15.494], [6.144, 4.053, 23.21], [9.577, 7.622, 17.818], [6.341, 6.916, 18.884], [7.291, 5.804, 23.64], [3.68, 2.343, 19.954], [2.366, 4.049, 21.821], [10.106, 9.302, 23.595], [0.483, 8.916, 16.998], [9.365, 4.051, 17.762], [2.053, 2.295, 23.635], [8.34, 2.858, 14.872], [6.144, 7.554, 23.208], [6.624, 4.489, 18.421], [8.931, 2.129, 19.848], [4.617, 7.682, 19.485], [0.198, 4.954, 16.409], [3.651, 9.372, 20.017], [3.483, 2.299, 22.104], [7.294, 2.305, 23.646], [7.616, 0.555, 21.829], [7.779, 2.896, 18.391], [7.291, 9.305, 23.641], [3.482, 5.801, 22.103], [7.646, 8.358, 18.335], [2.363, 7.549, 21.816], [8.734, 9.305, 22.122], [8.814, 9.182, 19.875], [7.397, 1.778, 16.755], [9.704, 9.105, 15.344], [4.89, 0.552, 21.622], [10.111, 2.296, 23.592], [10.142, 0.542, 21.636], [10.461, 7.357, 19.688], [5.503, 5.733, 17.172], [0.959, 2.216, 19.39], [2.526, 2.578, 17.411], [4.074, 0.748, 17.683], [2.595, 5.859, 10.676], [8.802, 8.321, 12.36], [8.638, 9.857, 15.729], [5.738, 2.788, 14.449], [1.882, 7.997, 11.733], [2.04, 3.497, 11.272], [3.579, 4.085, 13.397], [6.013, 9.46, 18.886], [8.091, 1.722, 15.603], [5.28, 10.553, 15.918], [0.865, 1.175, 14.817], [7.684, 9.563, 16.635], [4.149, 7.345, 17.445], [2.177, 9.341, 15.878]]}, "run_times": ["melt and quench of 2 cells with the learned potential PET-MAD, 64 runs (161 atoms): 2,542 to 6,473 s each on 4 vCPUs (AMD EPYC, Intel Xeon).", "r²SCAN relaxation, 127 runs (161 atoms): 115 to 875 s each on 16 vCPUs (AMD EPYC, Intel Xeon).", "HSE06 single point, 4 runs (161 atoms): 391 to 465 s each on 16 vCPUs (AMD EPYC)."]}